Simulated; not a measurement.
{"formula": "C15H9NO3", "space_group": "P2_1", "property": "orbital make-up of the electronic states", "method": {"name": "r²SCAN+rVV10, with Löwdin's projections of the states", "program": "our DFT code", "known_error": "In our tests on 61 crystals, our DFT code and VASP agreed within 0.05 eV on a centre and 1 point on a share nine times in ten, but another choice of orbitals often changes a share by 10 to 60% of itself, and typically moves a centre by 0.1 eV, or by 0.3 for an early metal's d and 0.7 for a metal's p."}, "notes": ["Our DFT code projects the states on free atoms' orbitals, made orthogonal by Löwdin's method, and our own script averages over energy, so counts and shares are approximate.", "A shell's centre is the mean energy of the middle 80% of its filled states, over all its element's atoms, and its marks are the means around their 10% and 90% points. Its count includes its share of the bonds, so a formally empty shell has one too.", "What a shell has below the lowest energy that is counted, as in the 2s bands of N, O and F, is left out, so its count can be short.", "Energies are from the valence-band top, and states are counted down to −12 eV. A shell may have gaps between its marks, so its centre is a mean and needn't be a level. Weight in a distant band can pull a mark far out, and the centre too.", "The shares of the highest filled and the lowest empty state are means over any states that are degenerate with them. Those within 0.3 eV can differ, since a flatter band nearby can outweigh that state.", "The rest of the states lies in shells that aren't named, such as most elements' outer s, or in no orbital, as between the atoms."], "caution": "The crystal's structure or ground state is in some doubt; see the notes after the results.", "structure": {"cell": {"a": 7.385, "b": 7.084, "c": 10.882, "beta": 98.04}, "sites": [["C", "2a", 0.0692, 0, 0.2563], ["C", "2a", 0.1021, 0.1229, 0.3563], ["C", "2a", 0.1092, 0.0446, 0.1387], ["C", "2a", 0.1771, 0.2977, 0.3376], ["C", "2a", 0.1855, 0.2192, 0.1216], ["C", "2a", 0.2196, 0.3463, 0.2205], ["C", "2a", 0.2997, 0.5358, 0.2034], ["C", "2a", 0.3015, 0.8338, 0.7958], ["C", "2a", 0.2992, 0.8659, 0.67], ["C", "2a", 0.3287, 0.5835, 0.0797], ["C", "2a", 0.3435, 0.6188, 0.9723], ["C", "2a", 0.3525, 0.6559, 0.846], ["C", "2a", 0.3498, 0.7232, 0.5936], ["C", "2a", 0.406, 0.5128, 0.7691], ["C", "2a", 0.4051, 0.548, 0.6438], ["H", "2a", 0.0653, 0.083, 0.4453], ["H", "2a", 0.081, 0.9441, 0.0636], ["H", "2a", 0.2011, 0.399, 0.4127], ["H", "2a", 0.2187, 0.2577, 0.0311], ["H", "2a", 0.2602, 0.944, 0.8548], ["H", "2a", 0.2564, 1.0028, 0.6322], ["H", "2a", 0.3447, 0.7463, 0.4948], ["H", "2a", 0.4483, 0.3764, 0.808], ["H", "2a", 0.4475, 0.4373, 0.5853], ["O", "2a", 0.0313, 0.2712, 0.6187], ["O", "2a", 0.0678, 0.2217, 0.8169], ["O", "2a", 0.3361, 0.6469, 0.2898], ["N", "2a", 0.0154, 0.3181, 0.7249]], "relaxed_in": "r²SCAN+rVV10", "starting_structure": "a measured one from the Crystallography Open Database"}, "values": {"filled_shells": {"C 2p": {"electrons_per_atom": 2.8, "centre_eV": -4.33, "lower_mark_eV": -9.2, "upper_mark_eV": -0.7}, "H 1s": {"electrons_per_atom": 0.7, "centre_eV": -5.38, "lower_mark_eV": -9.5, "upper_mark_eV": -2.7}, "O 2p": {"electrons_per_atom": 4.4, "centre_eV": -3.32, "lower_mark_eV": -8.0, "upper_mark_eV": -0.8}, "N 2p": {"electrons_per_atom": 1.9, "centre_eV": -7.86, "lower_mark_eV": -8.5, "upper_mark_eV": -6.3}}, "shares_within_0.3_eV_of_the_valence_band_top_percent": {"C 2p": 92, "O 2p": 7, "the rest": 1}, "shares_within_0.3_eV_of_the_conduction_band_bottom_percent": {"C 2p": 45, "O 2p": 36, "N 2p": 15, "the rest": 2}, "shares_of_the_highest_filled_state_percent": {"C 2p": 94, "O 2p": 5, "the rest": 1}, "shares_of_the_lowest_empty_state_percent": {"C 2p": 48, "O 2p": 37, "N 2p": 14, "the rest": 2}}, "ground_state": {"method": "r²SCAN+rVV10", "program": "our DFT code", "energy_above_hull_meV_per_atom": 409, "magnetic_order": "none"}, "notes_on_the_results": {"notes": ["The remaining notes are on the crystal's structure and ground state.", "Its volume ends 5% smaller than in the measured structure from which it began. The calculation leaves out thermal and zero-point expansion.", "In our tests on crystals of molecules, so narrow a gap in r²SCAN+rVV10 was typically 25 to 40% narrower than HSE06's, which may itself be too narrow."]}, "run_times": {"this_property": ["Our DFT code, r²SCAN+rVV10 single point with density of states (56 atoms, 48 k-points, 384-point k-mesh for the density of states): 1.7 min on 16 vCPUs (AMD EPYC)."]}}